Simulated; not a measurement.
{"formula": "Fr2FeSe2", "space_group": "Ibam", "property": "relaxed structure and formation energy", "method": {"name": "r²SCAN+rVV10", "program": "dft", "known_error": "On compounds with a large volume per atom in our tests, it missed measured formation enthalpies by 0.06 eV per atom and volumes by 1.7% on average."}, "notes": ["DFT took every step of the relaxation. No distortion of lower symmetry was looked for, except any that an order of spins or orbitals brings, so the crystal may be unstable against one.", "The values with spin–orbit coupling rest on a further run, with no atom moved and the spins started along c. All the others leave it out.", "The hull is built from a list of measured and predicted phases of these elements, in the same method. Most of those were relaxed by a learned potential and then loosely by DFT, which in a few left the potential's cell as it was.", "Our list of phases has no other structure of this formula, so none was compared.", "Nearly all the compounds of Fr from which the hull is built are copies of like elements' compounds, so a missing competing phase is likelier than usual.", "Francium has no stable isotope, so this crystal is radioactive.", "Without a U, the gap in r²SCAN+rVV10 of a compound with moments on an open d shell can be several times too narrow.", "r²SCAN+rVV10 can choose the wrong magnetic order, or give one to a crystal that really has none.", "r²SCAN puts the magnetic metals Cr, Fe and Co too low in energy beside many of their compounds, so this crystal's energy above the hull may be too high."], "caution": "Some of these results are doubtful; see the notes after them.", "structure": {"cell": {"a": 7.6, "b": 14.587, "c": 6.495}, "sites": [["Fr", "8j", 0.1653, 0.3491, 0], ["Fe", "4a", 0, 0, 0.25], ["Se", "8j", 0.1723, 0.0922, 0]], "relaxed_in": "r²SCAN+rVV10", "before_relaxation": {"source": "a guess, made by putting other elements into another crystal's structure, with its cell estimated from like compounds, by learned potentials and a fit to DFT's volumes", "space_group": "Ibam", "cell": {"a": 7.697, "b": 14.717, "c": 6.663}, "sites": [["Fr", "8j", 0.169, 0.352, 0], ["Fe", "4a", 0, 0, 0.25], ["Se", "8j", 0.172, 0.0939, 0]]}}, "values": {"formation_energy_eV_per_atom": -1.005, "energy_above_hull_meV_per_atom": 30, "band_gap_eV": 1.05, "gap_is_direct": false, "least_direct_gap_eV": 1.07, "density_g_per_cm3": 6.09, "volume_Å3_per_atom": 36.01, "magnetic_order": "ferromagnetic", "kind_of_order_is_decided_in_this_method": false, "net_moment_μB_per_formula_unit": 4.0, "formation_energy_with_spin_orbit_eV_per_atom": -1.009, "band_gap_with_spin_orbit_eV": 1.05, "dimensions_of_bonding": 3, "is_polar": false, "nearest_neighbours_Å": {"Fe–Se": 2.48, "Fr–Se": 3.58}, "neighbours": {"Fr": "6 Se at 3.58 to 3.95 Å and 2 Fe at 3.74 Å", "Fe": "4 Se at 2.48 Å [FeSe₄ tetrahedron, angles 98 to 116°]", "Se": "2 Fe at 2.48 Å (82° apart) and 6 Fr at 3.58 to 3.95 Å"}, "shortest_distances_of_other_pairs_Å": {"Fe–Fe": 3.25}, "lowest_mixture_of_other_formulas": [{"formula": "Fr3FeSe3", "space_group": "Cmce", "share_of_atoms": 0.933, "formation_energy_eV_per_atom": -1.108, "structure_is_by_analogy": true}, {"formula": "Fe", "share_of_atoms": 0.067}], "energy_above_that_mixture_meV_per_atom": 30}, "notes_on_the_results": {"notes": ["Another state ties with parallel spins, which are shown by convention.", "Through its 4 Se, Fe shares edges with 2 Fe. That count leaves out Fr.", "The formation energy is relative to bcc Fr (a calculated form, as the solid has never been made), ferromagnetic bcc Fe and trigonal Se.", "The relaxed crystal is itself among the listed phases, one built by analogy with a form of Cs₂MnSe₂.", "The magnetic order is undecided, since the lowest states are too close to rank with confidence.", "The gap depends on the order: in r²SCAN+rVV10 and on the same k-points, another state, with opposed spins and no net moment, has a gap that is 0.06 eV wider.", "The band gap is indirect, from Γ to the zone-boundary point k = (0, 1, 0). Both edges of the gap belong to the minority spin. The least direct gap within one spin lies at the zone-boundary point k = (0, 1, 0). Here k is in the reciprocal axes of the conventional cell."]}, "run_times": {"relaxation_and_ground_state": ["r²SCAN+rVV10 single point, 8 runs: from 24 s (10 atoms, 16 k-points, light settings) to 2.1 min (10 atoms, 32 k-points, spin-polarised) on 4 vCPUs (Intel Xeon), summing to 8.9 min.", "r²SCAN+rVV10 single point, 5 runs (spin-polarised, light settings): from 34 s to 12 min (both of those: 20 atoms, 16 k-points) on 16 vCPUs (Intel Xeon), summing to 24 min.", "r²SCAN+rVV10 relaxation, 3 runs (spin-polarised): from 77 s (10 atoms, 120 k-points, 2 steps) to 3.6 min (20 atoms, 60 k-points, 2 steps) on 16 vCPUs (Intel Xeon), summing to 7.5 min.", "r²SCAN+rVV10 single point with band energies, 2 runs (10 atoms, 120 k-points, spin-polarised): 67 s (bands at 23 k-points) and 77 s (bands at 61 k-points) on 16 vCPUs (Intel Xeon).", "r²SCAN+rVV10 single point with band energies (10 atoms, 16 k-points, bands at 14 k-points, spin-polarised): 2.2 min on 4 vCPUs (Intel Xeon).", "r²SCAN+rVV10+SOC single point with band energies (10 atoms, 16 k-points, bands at 14 k-points): 2.4 min on 16 vCPUs (Intel Xeon).", "Together these used 11 vCPU-hours."]}}